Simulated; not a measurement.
{"formula": "K2CdGeSe4", "space_group": "I-4", "property": "band gap", "method": {"name": "HSE06, without phonons or spin–orbit coupling, but for the values that name the coupling", "program": "dft", "known_error": "In our tests on 150 semiconductors to which it gave 1 to 4 eV, HSE06 missed the measured gap by 0.3 eV on average, and was up to about 1 eV too narrow in ionic ones."}, "values": {"band_gap_eV": 2.49, "gap_type": "direct", "valence_top_at": "Γ", "conduction_bottom_at": "Γ", "least_direct_gap_eV": 2.49, "band_gap_with_spin_orbit_eV": 2.46}, "structure": {"cell": {"a": 7.552, "c": 8.362}, "sites": [["K", "2a", 0, 0, 0], ["K", "2c", 0, 0.5, 0.25], ["Cd", "2b", 0, 0, 0.5], ["Ge", "2d", 0, 0.5, 0.75], ["Se", "8g", 0.1633, 0.2847, 0.6077]], "relaxed_in": "r²SCAN+rVV10", "starting_structure": "a calculated one from the Alexandria database"}, "ground_state": {"method": "r²SCAN+rVV10", "program": "dft", "energy_above_hull_meV_per_atom": 42, "band_gap_eV": 2.01, "magnetic_order": "none"}, "notes_on_the_results": {"notes": ["The gap with spin–orbit coupling is HSE06's, less the 0.03 eV that the coupling takes from the gap in r²SCAN on this structure.", "The remaining notes are on the crystal's structure and ground state.", "The crystal lies 42 meV per atom above another structure of this formula, one from Alexandria in space group I-42m."]}, "run_times": {"this_property": ["HSE06 single point with band energies (8 atoms, 45 k-points, bands at 6 k-points): 25 s on 16 vCPUs (Intel Xeon).", "r²SCAN single point, 2 runs (8 atoms): 10 s (45 k-points) and 16 s (192 k-points) on 4 vCPUs (Intel Xeon).", "r²SCAN single point with band energies, 2 runs (8 atoms, 45 k-points): 8 s (bands at 3 k-points) and 27 s (bands at 41 k-points) on 4 vCPUs (Intel Xeon).", "r²SCAN+SOC single point with band energies (8 atoms, 45 k-points, with a search for the band edges over many further k-points): 34 s on 16 vCPUs (Intel Xeon).", "Together these used 20 vCPU-minutes.", "Of these, the runs added for a study of the band edges with spin–orbit coupling (methods run: r²SCAN, r²SCAN+SOC) used 13 vCPU-minutes.", "A calculation may also rest on runs that weren't added for it."]}}